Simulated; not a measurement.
{"reaction": "TaF4Cl → TaF3Cl + F", "what": "Loss of F from chlorotetrafluorotantalum as a radical, in the gas", "about": "Each species is calculated as one uncharged molecule in vacuum, in its lowest form found, whatever its form in a real solid, liquid or vapour. Molecules are chosen to fill series, and some have never been made.", "series": ["Loss of X from TaClX4 as a radical, in the gas", "Loss of F from TaF4Z as a radical, in the gas", "Loss of F from TaFₙCl₅₋ₙ as a radical, in the gas"], "method": {"program": "The DFT code, in Gaussian basis sets, with all electrons and scalar relativity (X2C).", "structures": "Shapes, conformers and spins were searched with the learned potential OrbMol-v2. The lowest few of each spin were then relaxed in PBE0-D3(BJ), which also gave the harmonic vibrations. That used x2c-TZVPPall on C and H, and the energies' basis on other atoms.", "energies": "Single points on those structures, each with a search for lower electronic states, in x2c-TZVPPall (quadruple zeta from K on) with added diffuse functions, and with no counterpoise correction. Open shells are unrestricted, and so is a singlet where that lowers it. Each species has the spin that is lowest in ωB97M-V, which is the main method. ωB97M(2) is a double hybrid. Its second-order term can fail badly for a partly filled d shell, above all in the first row.", "CCSD(T)": "On restricted Hartree–Fock orbitals, in x2c-TZVPPall, plus MP2's change on going to x2c-QZVPPall with added diffuse functions. Hf to Hg instead have cc-pwCVTZ-PP and cc-pwCVQZ-PP, with core potentials. The valence is correlated, with any shells just under it, and the rest is frozen. It isn't extrapolated to a complete basis.", "thermal_terms": "An ideal gas at 1 bar, of rigid rotors with PBE0-D3(BJ)'s unscaled harmonic vibrations. The entropy of modes under about 100 cm⁻¹ is damped by Grimme's formula. Only one conformer counts, so entropies and free energies of floppy molecules are rough. All the methods share these terms, and the spin–orbit shift.", "charges_and_bond_orders": "Intrinsic charges and spin populations come from the DFT code's own form of intrinsic atomic orbitals, and bond orders are Wiberg–Mayer indices in similar orbitals.", "spin_orbit_coupling": "Its shift is that of self-consistent two-component PBE0, in a triple-zeta basis with spin–orbit core potentials on heavy atoms. A light degenerate radical has its first-order lowering instead, and a free F, Cl or Br atom has its hydride's shift plus that lowering (an atom's from the DFT code's built-in PBE atom)."}, "check_against_measurements": "On 30 measured transition metals' bond enthalpies (nearly all to F, Cl or methyl, and none of them to Zr or Hf), ωB97M-V is off by a mean of 18 kJ/mol (4.8%), and passes the marks that were set beforehand. Its changes between like molecules are 23% off, and 47 of the 49 clear ones have the right sign. The other methods' mean errors are PBE0-D3(BJ) 3.7%, r²SCAN-D4 6.2%, ωB97M(2) 5.3%, CCSD(T) 3.8% on 25. CCSD(T)'s leaves out 1 case with a free Cu atom or opposed spins, withheld by a rule made after this check showed that such values can be far off.", "check_of_the_search": "Of 139 random reactions that were searched again, with 2.5 times the effort and other random starts, 0 of 263 species and 2 of 32 saddles came out over 4 kJ/mol lower. The largest fall in a barrier was 41 kJ/mol (13%). The reaction enthalpies moved by a mean of 0.1 kJ/mol (0.04%). That leaves out 1 whose repeat hadn't ended.", "products_less_reactants": {"enthalpy_at_298_K_kJ_per_mol": {"ωB97M-V": 562.1, "PBE0-D3(BJ)": 554.8, "r²SCAN-D4": 576.4, "ωB97M(2)": 567.0, "CCSD(T)": 573.5}, "agreement": "The 5 values agree on its sign. They span 22 kJ/mol, or 4% of ωB97M-V's.", "its_parts_kJ_per_mol": {"ωB97M-V electronic energy": 569.2, "spin–orbit shift": -3.4, "PBE0-D3(BJ) zero-point energy": -7.5, "heating to 298 K": 3.8}, "PBE0-D3(BJ)_entropy_at_298_K_J_per_mol_K": 152, "ωB97M-V_Gibbs_energy_at_1_bar_kJ_per_mol": {"298 K": 517, "500 K": 485, "700 K": 454}, "D3(BJ)_dispersion's_part_of_PBE0's_value_kJ_per_mol": 2.6}, "the_broken_bond_in_PBE0-D3(BJ)": {"ligand": "F", "distances_Å": {"Ta–F": 1.872}, "bond_order": 0.81, "relaxed_force_constant_N_per_m": 449, "ligand's_intrinsic_charge_e": -0.47, "ligand's_Bader_charge_e": -0.67, "electronic_energy_to_part_the_unrelaxed_fragments_kJ_per_mol": 645, "their_relaxation_afterwards_kJ_per_mol": {"the rest": -83, "the ligand": 0}}, "ceilings_on_the_rate": {"method": "A rough ceiling, as no path was searched: the equilibrium constant, times the rate at which the two products would rejoin if every collision of hard spheres 5 Å across did so, and at most kT/h. A barrier to rejoining, a change of spin or the need to line up makes the real rate lower, perhaps by powers of ten. It's the forward rate alone, in the high-pressure limit, so a small molecule at a reactor's pressure can be far slower, and a surface far faster. The rates aren't checked against measurements, and an error of 10 kJ/mol changes one 8-fold at 300 °C. The methods share their entropies, whose error can be tenfold too, and isn't in the spread.", "200 °C": {"log10_of_the_rate_per_s": {"ωB97M-V": -44.1, "PBE0-D3(BJ)": -43.3, "r²SCAN-D4": -45.7, "ωB97M(2)": -44.6, "CCSD(T)": -45.3}, "spread_across_methods_in_powers_of_ten": 2.4, "in_ωB97M-V": {"set_by": "the products' parting", "ΔH_kJ_per_mol": 563, "log10_of_the_prefactor_of_exp(−ΔH/RT)_per_s": 18.0}}, "300 °C": {"log10_of_the_rate_per_s": {"ωB97M-V": -33.3, "PBE0-D3(BJ)": -32.6, "r²SCAN-D4": -34.6, "ωB97M(2)": -33.7, "CCSD(T)": -34.3}, "spread_across_methods_in_powers_of_ten": 2.0, "in_ωB97M-V": {"set_by": "the products' parting", "ΔH_kJ_per_mol": 563, "log10_of_the_prefactor_of_exp(−ΔH/RT)_per_s": 18.0}}, "400 °C": {"log10_of_the_rate_per_s": {"ωB97M-V": -25.7, "PBE0-D3(BJ)": -25.1, "r²SCAN-D4": -26.8, "ωB97M(2)": -26.0, "CCSD(T)": -26.6}, "spread_across_methods_in_powers_of_ten": 1.7, "in_ωB97M-V": {"set_by": "the products' parting", "ΔH_kJ_per_mol": 562, "log10_of_the_prefactor_of_exp(−ΔH/RT)_per_s": 18.0}}}, "species": [{"species": "TaF4Cl", "name": "chlorotetrafluorotantalum", "formula": "ClF4Ta", "spin": "singlet", "starts_relaxed": {"by the learned potential": 16, "by DFT, until clearly higher": 4}, "in_PBE0-D3(BJ)": {"bonds_to_the_centre": [{"ligand": "F", "count": 2, "distances_Å": {"Ta–F": 1.84}, "bond_order": 0.87, "relaxed_force_constant_N_per_m": 480, "ligand's_intrinsic_charge_e": -0.43}, {"ligand": "F", "count": 2, "distances_Å": {"Ta–F": 1.872}, "bond_order": 0.81, "relaxed_force_constant_N_per_m": 449, "ligand's_intrinsic_charge_e": -0.47}, {"ligand": "Cl", "count": 1, "distances_Å": {"Ta–Cl": 2.261}, "bond_order": 1.07, "relaxed_force_constant_N_per_m": 278, "ligand's_intrinsic_charge_e": -0.27}], "angles_degrees": {"Cl–Ta–F": [94, 118], "F–Ta–F": [88, 124, 173]}, "centre's_charge_e": {"intrinsic": 2.07, "Bader": 3.12}, "dipole_moment_D": 0.77, "highest_filled_level_eV": -10.5, "orbital_gap_eV": 7.67, "zero_point_energy_kJ_per_mol": 26.9, "entropy_at_298_K_J_per_mol_K": 370, "strongest_harmonic_infrared_bands_[cm⁻¹,km/mol]": [[185, 25], [421, 66], [662, 264], [708, 167], [734, 68]], "atoms_Å": "Ta 0.000 0.000 0.000; F 0.257 1.269 -1.308; F 1.816 -0.433 -0.140; F -1.834 0.363 -0.086; F -0.390 -1.769 -0.326; Cl 0.177 0.660 2.155"}}, {"species": "TaF3Cl", "name": "chlorotrifluorotantalum", "formula": "ClF3Ta", "spin": "doublet", "⟨S²⟩_in_ωB97M-V": 0.751, "starts_relaxed": {"by the learned potential": 16, "by DFT, until clearly higher": 5}, "in_PBE0-D3(BJ)": {"bonds_to_the_centre": [{"ligand": "F", "count": 3, "distances_Å": {"Ta–F": 1.855}, "bond_order": 0.86, "relaxed_force_constant_N_per_m": 472, "ligand's_intrinsic_charge_e": -0.46}, {"ligand": "Cl", "count": 1, "distances_Å": {"Ta–Cl": 2.279}, "bond_order": 1.03, "relaxed_force_constant_N_per_m": 273, "ligand's_intrinsic_charge_e": -0.33}], "angles_degrees": {"Cl–Ta–F": [99, 136], "F–Ta–F": [97, 138]}, "centre's_charge_e": {"intrinsic": 1.71, "Bader": 2.59}, "centre's_intrinsic_spin_population": 0.95, "dipole_moment_D": 0.25, "highest_filled_level_eV": -6.42, "orbital_gap_eV": 3.87, "zero_point_energy_kJ_per_mol": 19.4, "entropy_at_298_K_J_per_mol_K": 363, "strongest_harmonic_infrared_bands_[cm⁻¹,km/mol]": [[158, 24], [397, 64], [672, 104], [681, 186], [703, 65]], "atoms_Å": "Ta 0.000 0.000 0.000; F 0.365 -1.684 -0.688; F 0.746 1.698 -0.052; F 0.439 -0.378 1.763; Cl -1.925 0.435 -1.140"}}, {"species": "F", "name": "fluorine atom", "formula": "F", "smiles": "[F]", "spin": "doublet", "⟨S²⟩_in_ωB97M-V": 0.752}], "run_times": ["search over shapes, conformers and spins, with the learned potential OrbMol-v2, 2 runs (5 to 6 atoms): 19 to 30 s each on 4 vCPUs (AMD EPYC).", "PBE0-D3(BJ) relaxations and vibrations, in the DFT code, 3 runs (1 to 6 atoms): 4 to 1,481 s each on 4 vCPUs (AMD EPYC).", "single points in four functionals, with PBE0's charges and bond orders, in the DFT code, 3 runs (1 to 6 atoms): 3 to 129 s each on 4 vCPUs (AMD EPYC).", "PBE0 single points without and with spin–orbit coupling, in the DFT code, 3 runs (2 to 6 atoms): 3 to 55 s each on 4 vCPUs (AMD EPYC).", "CCSD(T) in a triple-zeta basis, and MP2 in a quadruple-zeta one, in the DFT code (6 atoms): 62 s on 16 vCPUs (AMD EPYC).", "CCSD(T) in a triple-zeta basis, and MP2 in a quadruple-zeta one, in the DFT code (5 atoms): 255 s on 8 vCPUs (AMD EPYC).", "CCSD(T) in a triple-zeta basis, and MP2 in a quadruple-zeta one, in the DFT code (1 atoms): 4 s on 4 vCPUs (AMD EPYC).", "PBE0-D3(BJ) single points of the two unrelaxed fragments, in the DFT code (5 atoms): 15 s on 4 vCPUs (AMD EPYC)."]}